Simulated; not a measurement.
{"formula": "TlPrMo2O8", "space_group": "Pbcn", "property": "relaxed structure and formation energy", "method": {"name": "r²SCAN", "program": "our DFT code", "known_error": "On compounds of trivalent lanthanides with 4f in the core in our tests, it missed measured volumes by 1.5% and five formation enthalpies by 0.1 eV per atom on average. Its competing phases and elements may have used any of our builds. Put on one zero, their energies agreed within 0.13 meV per atom in nine of ten, but about one magnetic run in fifty ended in another state."}, "notes": ["A learned potential took the relaxation's first steps, and DFT finished it. No distortion of lower symmetry was looked for, except any that an order of spins or orbitals brings, so the crystal may be unstable against one.", "The values with spin–orbit coupling rest on a further run, with no atom moved. All the others leave it out. In our tests on six compounds, our DFT code and VASP differed by 0.01 eV per atom on average in the coupling's effect on the formation energy.", "The hull is built from a list of measured and predicted phases of these elements, in the same method. Most of those were relaxed by a learned potential and then loosely by DFT, which in a few left the potential's cell as it was.", "A label such as O1 counts that element's sites, in the structure's order.", "Pr is calculated as trivalent, with its 4f electrons held in the core, so their moment and levels are left out. Its PAW file is pslibrary's, regenerated with an added f projector that was set by agreement with VASP.", "Holding 4f in the core leaves false steps in formation energy from one lanthanide to the next. In our tests against measurement, and relative to La₂O₃, the sesquioxides in plain r²SCAN are bound too weakly by 0.4 eV for each Pr, 0.25 for Nd and 0.1 for Sm, and too strongly by up to 0.1 for Tb to Er and 0.2 for Tm. Gd's and Lu's, with 4f in the valence, are 0.15 and 0.2 too weak on that scale. The steps are smaller in alloys. The energy above the hull mostly cancels these steps. A frozen 4f shell overstates the lanthanides' contraction. In our r²SCAN tests against measured cells, insulators' volumes were typically 2% too large with Pr or Nd and 1 to 2% too small with Dy to Tm, against 0.5% too large with Y, La or Lu. Pr's filled 4f level can really lie above the anions' bands, and narrow the gap greatly. Pr₂O₃'s measured optical gap is 3.9 eV (quoted by Boust et al., arXiv:2110.00400), while in our test HSE06 gave 5.3 with Pr's 4f shell frozen.", "The gap in r²SCAN is usually too narrow, unless a real 4f level lies inside it.", "Its values with spin–orbit coupling are our DFT code's without it, plus the changes that VASP finds in r²SCAN, since our DFT code can't add it with our PAW files that hold 4f electrons in the core."], "structure": {"cell": {"a": 5.204, "b": 18.63, "c": 8.302}, "sites": [["Tl", "4c", 0, 0.2323, 0.25], ["Pr", "4c", 0, 0.9915, 0.25], ["Mo", "8d", 0.0167, 0.3966, 0.5209], ["O", "8d", 0.1096, 0.3109, 0.9702], ["O", "8d", 0.2148, 0.3977, 0.3486], ["O", "8d", 0.2338, 0.407, 0.6866], ["O", "8d", 0.2447, 0.4618, 0.001]], "relaxed_in": "r²SCAN", "before_relaxation": {"source": "a calculated one from the Materials Project", "space_group": "Pbcn", "cell": {"a": 5.197, "b": 18.563, "c": 8.281}, "sites": [["Tl", "4c", 0, 0.2318, 0.25], ["Pr", "4c", 0, 0.9919, 0.25], ["Mo", "8d", 0.0171, 0.3964, 0.5197], ["O", "8d", 0.1098, 0.3107, 0.9714], ["O", "8d", 0.2155, 0.3976, 0.3471], ["O", "8d", 0.2341, 0.4065, 0.686], ["O", "8d", 0.2445, 0.4621, 0.0011]]}}, "values": {"formation_energy_eV_per_atom": -2.42, "energy_above_hull_meV_per_atom": 0, "band_gap_eV": 3.59, "gap_is_direct": false, "least_direct_gap_eV": 3.72, "density_g_per_cm3": 5.49, "volume_Å3_per_atom": 16.77, "magnetic_order_without_4f_moments": "none", "formation_energy_with_spin_orbit_eV_per_atom": -2.403, "band_gap_with_spin_orbit_eV": 3.57, "least_direct_gap_with_spin_orbit_eV": 3.7, "dimensions_of_bonding": 3, "is_polar": false, "nearest_neighbours_Å": {"Mo–O": 1.73, "Pr–O": 2.4, "Tl–O": 2.81}, "neighbours": {"Tl": "6 O (2 at 2.81, 2 at 2.85 and 2 at 2.99 Å) [2 more O at 3.38 Å]", "Pr": "8 O at 2.40 to 2.62 Å [PrO₈ square antiprism]", "Mo": "4 O at 1.73 to 1.83 Å [MoO₄ tetrahedron, angles 105 to 118°]", "O1": "1 Mo at 1.73 Å and 2 Tl at 2.81 and 2.85 Å", "O2": "1 Mo at 1.76 Å and 1 Pr at 2.43 Å", "O3": "1 Mo at 1.79 Å, 1 Pr at 2.40 Å and 1 Tl at 2.99 Å", "O4": "1 Mo at 1.83 Å and 2 Pr at 2.52 and 2.62 Å"}, "shortest_distances_of_other_pairs_Å": {"Pr–Mo": 3.78, "Tl–Mo": 3.8, "Mo–Mo": 3.81}, "lowest_mixture_of_other_formulas": [{"formula": "Pr2Mo3O12", "space_group": "C2/c", "share_of_atoms": 0.708, "formation_energy_eV_per_atom": -2.698, "structure_is_from": "the Materials Project"}, {"formula": "Tl2MoO4", "space_group": "C2", "share_of_atoms": 0.292, "formation_energy_eV_per_atom": -1.676, "structure_is_from": "the Materials Project"}], "energy_above_that_mixture_meV_per_atom": -20}, "notes_on_the_results": {"notes": ["Through its 6 O, Tl shares an edge with 1 Pr, and corners with 4 Tl (Tl–O–Tl 122°) and 6 Mo. Through its 8 O, Pr shares edges with 1 Tl and 2 Pr, and corners with 8 Mo. Through its 4 O, Mo shares corners with 3 Tl and 4 Pr.", "The formation energy is relative to hcp Tl, double hcp Pr, bcc Mo and O₂ molecules.", "Another structure of this formula, one from the Materials Project in space group P4/nnc, lies 2 meV per atom below the crystal, which counts as a tie, and its volume is about 5% smaller.", "The relaxed crystal is itself among the listed phases, one from the Materials Project, and the Materials Project or the COD lists a sample in its space group.", "No moments survive from a start with parallel spins.", "The band gap is indirect, from a point near k = (0.38, 0.08, 0) to Γ. The least direct gap lies at Γ. Here k is in the reciprocal axes of the conventional cell.", "In VASP's r²SCAN, the gap with spin–orbit coupling is 3.57 eV, against 3.59 eV without it."]}, "run_times": {"relaxation_and_ground_state": ["The learned potential PET-OMat, first guess at the structure, which DFT may not use (48 atoms): 15 s on 4 vCPUs (AMD EPYC).", "Our DFT code, r²SCAN single point (48 atoms, 12 k-points, spin-polarised): 18 s on 16 vCPUs (AMD EPYC).", "Our DFT code, r²SCAN relaxation, 2 runs (48 atoms): 21 s (48 k-points, 2 steps) and 22 s (12 k-points, 8 steps) on 16 vCPUs (AMD EPYC).", "Our DFT code, r²SCAN single point with band energies, 2 runs (48 atoms, 12 k-points): 22 s (bands at 19 k-points) and 25 s (bands at 37 k-points) on 16 vCPUs (AMD EPYC)."]}}